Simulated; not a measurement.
{"formula": "Zr3Co3Si", "space_group": "C2/m", "property": "Bader charges", "method": {"name": "r²SCAN, with Bader's analysis of the density", "program": "our DFT code", "known_error": "In our tests on over 100 crystals, our DFT code's and VASP's mean charges of an element differed by 0.01 e in the median, and by about 0.3 e at most, in perchlorates, where our DFT code's match a calculation with all the electrons."}, "notes": ["Sites are numbered by element in the order of the structure's list, and are given only where an element's atoms differ by 0.05 e or more.", "A Bader charge is not an oxidation state: in a salt it's usually smaller, and in an alloy it also counts how the atoms share the space.", "Our own script averages the atoms' charges, and gives any maximum of the density on a bond between two like atoms of a non-metal or metalloid to those atoms.", "Electrons between the atoms, as in an electride, count as an atom's unless the density has a maximum there.", "The remaining notes are on the crystal's structure and ground state.", "r²SCAN puts the magnetic metals Cr, Fe and Co too low in energy beside many of their compounds, so one that has been made can seem unstable, most of all where that element is among its competing phases.", "r²SCAN can give a metal moments that are too large, or that the real one lacks, and can choose the wrong order."], "values": {"mean_charges_e": {"Zr": 1.41, "Co": -1.14, "Si": -0.83}, "charges_of_unlike_sites_e": {"Zr1": 1.49, "Zr2": 1.37, "Zr3": 1.38, "Co1": -0.67, "Co2": -1.44, "Co3": -1.3}, "mean_basin_volumes_Å3": {"Zr": 14.5, "Co": 17.2, "Si": 16.5}}, "structure": {"cell": {"a": 9.945, "b": 3.296, "c": 14.219, "beta": 106.88}, "sites": [["Zr", "4i", -0.0065, 0, 0.3779], ["Zr", "4i", 0.108, 0, 0.9254], ["Zr", "4i", 0.232, 0, 0.2187], ["Co", "4i", 0.3415, 0, 0.4724], ["Co", "4i", 0.3848, 0, 0.9257], ["Co", "4i", 0.4909, 0, 0.7695], ["Si", "4i", 0.2867, 0, 0.6277]], "relaxed_in": "r²SCAN", "starting_structure": "a calculated one from the Alexandria database"}, "ground_state": {"method": "r²SCAN", "program": "our DFT code", "energy_above_hull_meV_per_atom": 125, "magnetic_order": "antiferromagnetic"}, "run_times": {"this_property": ["Our DFT code, r²SCAN single point with Bader charges (28 atoms, 300 k-points, spin-polarised): 13 min on 16 vCPUs (Intel Xeon)."]}}